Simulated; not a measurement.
{"formula": "LaRuRhB2", "space_group": "F222", "property": "electric field gradients and quadrupole couplings", "method": {"name": "r²SCAN", "program": "dft", "known_error": "In our tests on 74 crystals, 83 quadrupole couplings of various elements lay typically 10% from the measured ones, and within 25% four times in five, though small ones can be far off."}, "notes": ["The gradients are for atoms at rest. Vzz is the tensor's principal value of largest size. A coupling is the size of eQVzz/h, for the isotope's tabulated quadrupole moment Q (Stone, IAEA, INDC(NDS)-0833, 2021). A site's number counts its element's sites in the structure's order."], "caution": "Some of these results are doubtful; see the notes after them.", "structure": {"cell": {"a": 6.305, "b": 9.234, "c": 10.392}, "sites": [["La", "4a", 0, 0, 0], ["La", "4c", 0.25, 0.25, 0.25], ["Ru", "8g", 0, 0, 0.365], ["Rh", "8h", 0.25, 0.25, 0.6169], ["B", "8f", 0, 0.3299, 0], ["B", "8i", 0.25, 0.5679, 0.25]], "relaxed_in": "r²SCAN", "starting_structure": "a guess, made by putting other elements into another crystal's structure, and relaxing or resizing it with learned potentials"}, "values": {"sites": {"La1": {"Vzz_1e21_V_per_m2": -6.59, "asymmetry": 0.41, "isotope": "139La", "quadrupole_coupling_size_MHz": 32.8, "highest_NQR_line_MHz": 6.92}, "La2": {"Vzz_1e21_V_per_m2": 8.66, "asymmetry": 0.11, "isotope": "139La", "quadrupole_coupling_size_MHz": 43.1, "highest_NQR_line_MHz": 9.23}, "Ru": {"Vzz_1e21_V_per_m2": 11.9, "asymmetry": 0.08, "isotope": "101Ru", "quadrupole_coupling_size_MHz": 132, "highest_NQR_line_MHz": 39.6}, "Rh": {"Vzz_1e21_V_per_m2": 11.5, "asymmetry": 0.24}, "B1": {"Vzz_1e21_V_per_m2": 0.89, "asymmetry": 0.87, "Vzz_axis": "at 66° to its shortest bond (to Ru)", "isotope": "11B", "quadrupole_coupling_size_MHz": 0.874, "highest_NQR_line_MHz": 0.489}, "B2": {"Vzz_1e21_V_per_m2": -1.24, "asymmetry": 0.62, "Vzz_axis": "at 18° to its shortest bond (to Ru)", "isotope": "11B", "quadrupole_coupling_size_MHz": 1.22, "highest_NQR_line_MHz": 0.648}}}, "ground_state": {"method": "r²SCAN", "program": "dft", "energy_above_hull_meV_per_atom": 0, "magnetic_order": "none"}, "notes_on_the_results": {"notes": ["By Löwdin's projections, B1's p orbital along the axis of Vzz holds 0.77 electrons, and the two across it 0.85 each on average; B2's p orbital along the axis of Vzz holds 0.91 electrons, and the two across it 0.79 each on average. These counts move charge from anions to cations, so they compare only between sites with like neighbours, and to about 0.03 electron. In our tests an imbalance of under 0.2 electron followed the gradient poorly.", "At La1, La2, Ru and Rh, a coarser mesh of k-points may change the gradient by up to a quarter, or by 0.04 × 10²¹ V/m² where it is small.", "Where the asymmetry is near 1, Vzz's sign and axis say little."]}, "run_times": {"this_property": ["r²SCAN single point with electric field gradients, 2 runs (10 atoms): 19 s (1,215 k-points) and 41 s (2,880 k-points) on 16 vCPUs.", "r²SCAN single point (10 atoms, 576 k-points): 48 s on 4 vCPUs (AMD EPYC).", "Together these used 19 vCPU-minutes."]}}